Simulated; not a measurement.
{"formula": "PtS2", "space_group": "R-3m", "property": "point defect", "of": {"defect": "O on S's site"}, "method": {"name": "HSE06 supercell at one k-point, with the atoms held where r²SCAN+rVV10 left them after a search in PBEsol, and corrected for its size", "program": "VASP 6.6.1, with our DFT code for the band gap and the permittivities, and pydefect 0.10.1 for the correction"}, "notes": ["Charges from +2 to −2 were calculated, in a supercell of 48 atoms whose images lie 9.8 Å apart. There, at one mean-value k-point, away from Γ, VASP relaxed 16 defect structures with PBEsol, and then, with r²SCAN+rVV10, the best at each charge that the defect held. A relaxation stops, often at its first step in the second functional, once it is predicted to gain under 4 meV more in the first or 8 meV in the second, and that gain is counted. One that runs out of steps may have up to 50 meV left. The size correction (after Kumagai and Oba) uses a static permittivity of 6.2 to 15.1 by axis.", "An electron that might trap itself beside it wasn't sought. Only the nearest neighbours are listed, so longer bonds may be left out.", "The remaining notes are on the crystal's structure and ground state.", "The gap in r²SCAN+rVV10 is typically 20 to 30% too narrow, by our tests."], "values": {"host_band_gap_eV": 1.76, "stable_charges": [0], "transition_levels": []}, "structure": {"cell": {"a": 3.529, "c": 16.569}, "sites": [["Pt", "3a", 0, 0, 0], ["S", "6c", 0, 0, 0.2583]], "relaxed_in": "r²SCAN+rVV10", "starting_structure": "a calculated one from the Open Quantum Materials Database"}, "ground_state": {"method": "r²SCAN+rVV10", "program": "our DFT code", "energy_above_hull_meV_per_atom": 9, "magnetic_order": "none"}, "notes_on_the_results": {"notes": ["VASP then ran HSE06 on three of the defect's structures and on the perfect cell, with the atoms held. Those are the states that were stable in r²SCAN or might become so, and the hybrid hasn't tested any other charge. The valence-band top is the perfect cell's highest level, moved by r²SCAN's step from its k-point to the true top, and the gap of 1.8 eV is HSE06's by our DFT code. These values leave out spin–orbit coupling, which widens the ground state's gap by 0.02 eV.", "The defect is neutral at every Fermi level, with no level found in the gap. No positive state was found to be stable in the gap. No negative state was found to be stable in the gap (though the crossing (0/−1) lies only 0.27 eV inside the conduction band).", "Counting from the valence-band top, the study from r²SCAN+rVV10's energies, in the same gap, has no level in the gap.", "At a charge of 0, it has 3 Pt at 2.16 Å, where S had 3 Pt at 2.39 Å, and lies 0.4 Å off the site.", "The remaining notes are on the crystal's structure and ground state.", "The crystal lies 9 meV per atom above another structure of this formula, a measured one (COD 1541044) in space group P-3m1."], "on_the_method": {"known_error": "This sort of defect wasn't checked systematically, but donors' levels deeper than 0.1 eV were 0.3 eV from measured ones on average, and anion vacancies' 0.5 eV."}}, "run_times": {"this_property": ["Our DFT code, r²SCAN single point, 2 runs (3 atoms): 4 s (196 k-points) and 9 s (784 k-points) on 4 vCPUs.", "Our DFT code, r²SCAN single point with band energies, 2 runs (3 atoms, 196 k-points): 4 s (bands at 31 k-points) and 5 s (bands at 100 k-points) on 4 vCPUs (Intel Xeon).", "Our DFT code, HSE06 single point with band energies, 2 runs (3 atoms, 256 k-points): 11 s (bands at 1 k-point) and 16 s (bands at 4 k-points) on 16 vCPUs.", "Our DFT code, r²SCAN single point with band energies (3 atoms, 320 k-points, bands at 4 k-points): 4 s on 4 vCPUs (AMD EPYC).", "Our DFT code, r²SCAN DFPT Γ-point phonons, permittivity and Born charges with their ground state (3 atoms, 392 k-points, further k-points of its own for the field's response): 26 s on 4 vCPUs (Intel Xeon).", "pydefect, finite-size charge corrections, 18 runs: 2 to 3 s each on 4 vCPUs (AMD EPYC), summing to 43 s.", "Its runs, timed or not, include those on the perfect crystal, and the semilocal search for the defect's structures."]}}